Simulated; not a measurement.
{"formula": "Na2AgSbCl8", "space_group": "P2/m", "property": "spin–orbit splittings at the band edges", "method": {"name": "r²SCAN with spin–orbit coupling", "program": "dft", "known_error": "In our tests on 11 semiconductors with no atom heavier than tellurium, r²SCAN's split-off energies were typically 5% under the measured ones (in Carrier and Wei, arXiv:cond-mat/0403409), while its gaps are usually too narrow, and its spin splittings have had only one test against measurement (Sakano et al., arXiv:1205.3005)."}, "notes": ["The bands, and so the gap, were made self-consistent with spin–orbit coupling, with no atom moved.", "The crystal has an inversion, which with time reversal keeps every level twofold, so no band's spins are split.", "Coordinates of k are in the reciprocal axes of the conventional cell.", "The remaining notes are on the crystal's structure and ground state.", "r²SCAN+rVV10 puts Cu's and Ag's filled d levels too high, so such a compound's gap is typically 1 to 2 eV too narrow, and can close."], "structure": {"cell": {"a": 5.917, "b": 8.562, "c": 6.244, "beta": 94.07}, "sites": [["Na", "2i", 0, 0.2322, 0], ["Ag", "1g", 0.5, 0, 0.5], ["Sb", "1h", 0.5, 0.5, 0.5], ["Cl", "2m", 0.2221, 0, 0.1998], ["Cl", "2n", 0.2545, 0.5, 0.172], ["Cl", "4o", 0.2757, 0.2989, 0.6441]], "relaxed_in": "r²SCAN+rVV10", "starting_structure": "a calculated one from the Alexandria database"}, "values": {"r²SCAN_gap_without_the_coupling_eV": 0.1, "r²SCAN_gap_with_the_coupling_eV": 0.1, "valence_top_at": "zone-boundary point k = (0.5, 0.5, 0)", "conduction_bottom_at": "Γ", "valence_spin_splitting_meV": 0, "valence_spin_splitting_coefficient_α_eV_Å": 0, "conduction_spin_splitting_meV": 0, "conduction_spin_splitting_coefficient_α_eV_Å": 0}, "ground_state": {"method": "r²SCAN+rVV10", "program": "dft", "energy_above_hull_meV_per_atom": 81, "magnetic_order": "none"}, "notes_on_the_results": {"notes": ["Without the coupling, neither edge is a threefold level that lies clear of the other bands, so no split-off energy is given."]}, "run_times": {"this_property": ["r²SCAN single point, 2 runs (12 atoms): 13 s (36 k-points) and 47 s (126 k-points) on 4 vCPUs (Intel Xeon).", "r²SCAN single point with band energies, 2 runs (12 atoms, 72 k-points): 10 s (bands at 35 k-points) and 17 s (bands at 149 k-points) on 16 vCPUs (Intel Xeon).", "r²SCAN single point with band energies (12 atoms, 72 k-points, bands at 10 k-points): 23 s on 4 vCPUs (Intel Xeon).", "r²SCAN+SOC single point with band energies (12 atoms, 60 k-points, with a search for the band edges over many further k-points): 18 s on 16 vCPUs (Intel Xeon).", "Together these used 18 vCPU-minutes."]}}